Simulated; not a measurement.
{"formula": "Tb(SeO3)F", "space_group": "P2_1/m", "property": "refractive index and optical absorption", "method": {"name": "r²SCAN by independent particles, moved to HSE06's gap, without excitons, local fields, phonons or spin–orbit coupling", "program": "our DFT code", "known_error": "We have no test with 4f electrons held in the core, and in our tests on 54 other crystals with direct gaps over 1.2 eV, it missed the refractive index measured below the gap by 3% on average."}, "notes": ["Local fields, which are strong in a molecule or a molecular ion, would lower the index most along its bonds, and can halve the birefringence. The 4f electrons of Tb are held in the core, so every transition from or to them is missing, and the real crystal can absorb light below these onsets.", "Coordinates of k are in the reciprocal axes of the conventional cell.", "The remaining notes are on the crystal's structure and ground state.", "Tb is calculated as trivalent, with its 4f electrons held in the core, so their moment and levels are left out. Its PAW file is pslibrary's, regenerated with an added f projector that was set by agreement with VASP.", "Tb's filled 4f level can really lie above the anions' bands, and narrow the gap greatly.", "The gap in r²SCAN is usually too narrow, unless a real 4f level lies inside it."], "values": {"refractive_index_at_long_wavelengths": 1.7, "electronic_permittivity": 2.88, "refractive_index_at_589_nm": 1.72, "refractive_index_at_589_nm_by_polarisation": {"nearly perpendicular to the bc plane": 1.61, "along b": 1.74, "at 8° from c": 1.8}, "birefringence_at_long_wavelengths": 0.18, "birefringence_at_589_nm": 0.194, "abbe_number": 44, "onset_of_direct_absorption_at_1_per_μm_eV": 5.61, "onset_above_band_gap_eV": 0.12, "onset_of_direct_absorption_at_10_per_μm_eV": 6.27, "direct_absorption_at_589_nm_per_μm": 0, "efficiency_of_an_ideal_solar_cell_0.5_μm_thick_by_direct_absorption_percent": 0.0}, "structure": {"cell": {"a": 4.416, "b": 7.042, "c": 6.571, "beta": 96.15}, "sites": [["Tb", "2e", 0.0405, 0.25, 0.1326], ["Se", "2e", 0.8156, 0.25, 0.6472], ["O", "2e", 0.0764, 0.25, 0.4816], ["O", "4f", 0.061, 0.5743, 0.1813], ["F", "2e", 0.5404, 0.25, 0.1426]], "relaxed_in": "r²SCAN", "starting_structure": "a calculated one, made by putting other elements into a structure from the Materials Project or the Crystallography Open Database and relaxing it with the learned potential PET-OMat"}, "ground_state": {"method": "r²SCAN", "program": "our DFT code", "energy_above_hull_meV_per_atom": 15, "magnetic_order_without_4f_moments": "none"}, "notes_on_the_results": {"notes": ["Every transition is moved up by 1.04 eV, which makes the least direct gap 5.60 eV, as in HSE06. The band gap in HSE06 is 5.49 eV, and without phonons nothing is absorbed between the two.", "The transition across r²SCAN's least direct gap, at a point near k = (0.48, 0, −0.31), is weak: its Kane energy 2|p|²/m is 0.39 eV, as a mean over polarisations. The first transition at that point whose mean Kane energy is 1 eV or more lies 1.88 eV higher.", "Some polarisation reaches 1 per μm at 5.60 eV, and at 6.14 eV all of them do, a spread of 0.53 eV. The first polarisation lies along b and the last along a, 90° apart.", "Up to 13 eV, the mean ε₂, smoothed by 0.1 eV, has peaks of 3.7 at 7.5 eV, 3.2 at 9.9 eV and 3.8 at 11.6 eV.", "The onsets share the error of HSE06's gap. In our tests on crystals other than halides to which it gave 4 to 6 eV, HSE06 missed 14 measured band gaps by 0.4 eV on average, nearly always too narrow, and 28 edges of absorption by as much, either way.", "The remaining notes are on the crystal's structure and ground state.", "Another structure of this formula, one built by analogy with a form of HoSeO₃F, in space group P2_1/c, lies 15 meV per atom below the crystal."]}, "run_times": {"this_property": ["Our DFT code, HSE06 single point with band energies (12 atoms, 24 k-points, bands at 4 k-points): 50 s on 16 vCPUs (AMD EPYC).", "Our DFT code, r²SCAN single point with independent-particle optics (12 atoms, 90 k-points, 45-point k-mesh for the optics, 104 bands, k·p interpolation between the k-points): 74 s on 4 vCPUs (Intel Xeon).", "Our DFT code, r²SCAN single point with independent-particle optics (12 atoms, 90 k-points, 1 k-point for the optics, 36 empty bands): 26 s on 4 vCPUs (Intel Xeon).", "Together these used 20 vCPU-minutes."]}}